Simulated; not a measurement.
{"series": "MoOCl3* → MoCl3* + O* on Mo(110)", "what_changes": "the layer that covers the face", "about": "These values are gathered from the members' own records, and the series may have further members that aren't given here. A pair of members is compared in the methods that have both. The methods disagree on it if two put it in opposite orders, each by more than any stated margin, and it's otherwise too close to tell if one is within that margin. Signs are counted likewise. A percentage is null where the mean size is within the margin. Agreement between methods doesn't show that they're right.", "quantities": [{"quantity": "the top above the free molecule, in eV", "methods_and_checks": ["Plane-wave PAW DFT. rev-vdW-DF2 made the structures and vibrations, from starts that learned potentials proposed, and r²SCAN+rVV10, optB88-vdW and RPBE are single points on those structures. optB88-vdW is close kin to rev-vdW-DF2, so their agreement shows little. RPBE has no dispersion, so it binds large fragments too weakly, to the slab and to each other. A star marks what is adsorbed. Energies are electronic, with no zero-point energy unless they say so. PET-MAD ran with D3 dispersion. A covered cell keeps its whole layer, and no barrier to getting through that is counted. Against 15 barriers of small molecules on Ru, Rh, Ir and NiAl, derived from measurements (three are those of functionals that match molecular beams, one of them RPBE), the mean absolute error was 0.41 eV (46% of the mean size) in rev-vdW-DF2, 0.50 (55%) in r²SCAN+rVV10, 0.35 (39%) in optB88-vdW and 0.16 (18%) in RPBE. On average rev-vdW-DF2 put the 7 from the gas 0.56 eV (77%) too low, the 5 splittings on the surface 0.29 eV (31%) too low and the 3 recombinations 0.28 eV (22%) too high. In rev-vdW-DF2, 29 differences between them of over 0.2 eV (0.87 on average) were 58% off, and 86% had the right sign. So rev-vdW-DF2 missed our pass mark (0.2 eV and 25%, with differences under 50% off and 85% right in sign). RPBE met it. Trends between faces are barely tested. No measured case had a halogen, a precursor or a large ligand, or was on Mo or a silicide. That check is of clean faces. Among spectators only two values were checked, water's binding among O on Ru and CO's barrier to burning among O on Rh (with 0.44 of a layer, against the measured 0.5), and the mean absolute error was 0.18 eV (20% of the mean size) in rev-vdW-DF2, 0.33 (37%) in r²SCAN+rVV10, 0.18 (21%) in optB88-vdW and 0.27 (30%) in RPBE. These are too few for a pass."], "members": [{"member": "none", "rev-vdW-DF2": -4.8, "r²SCAN+rVV10": -5.2, "optB88-vdW": -4.75, "RPBE": -2.72}, {"member": "C2H5*, 4 in the cell, or 3.6 a nm²", "note": "On the lowest proposed path DFT couldn't converge this step's saddle, so the barrier is only an estimate, which may be too high or too low. Its own record lists doubts. ", "rev-vdW-DF2": -4.11, "r²SCAN+rVV10": -4.4, "optB88-vdW": -4.21, "RPBE": -1.61}, {"member": "CH3*, 8 in the cell, or 7.1 a nm²", "note": "Its own record lists doubts. ", "rev-vdW-DF2": -2.23, "r²SCAN+rVV10": -2.62, "optB88-vdW": -2.13, "RPBE": 0.49}, {"member": "Cl*, 9 in the cell, or 8.0 a nm²", "note": "Its own record lists doubts. ", "rev-vdW-DF2": -0.15, "r²SCAN+rVV10": -0.09, "optB88-vdW": -0.07, "RPBE": 2.57}, {"member": "CO*, 12 in the cell, or 10.7 a nm²", "note": "The Mo–O distance is already 2.68 Å in the minimum before this saddle, which is past what counts as a bond. Its own record lists doubts.", "rev-vdW-DF2": -1.04, "r²SCAN+rVV10": -1.48, "optB88-vdW": -0.58, "RPBE": 2.89}, {"member": "H*, 12 in the cell, or 10.7 a nm²", "note": "Its own record lists doubts.", "rev-vdW-DF2": -3.97, "r²SCAN+rVV10": -4.28, "optB88-vdW": -3.9, "RPBE": -1.8}, {"member": "NH*, 12 in the cell, or 10.7 a nm²", "note": "Its own record lists doubts. ", "r²SCAN+rVV10": -2.05, "optB88-vdW": -1.64, "RPBE": 0.65}, {"member": "O*, 12 in the cell, or 10.7 a nm²", "note": "On the lowest proposed path DFT couldn't converge this step's saddle, so the barrier is only an estimate, which may be too high or too low. Its own record lists doubts. ", "r²SCAN+rVV10": -1.73, "optB88-vdW": -1.4, "RPBE": 1.16}, {"member": "Si*, 12 in the cell, or 10.7 a nm²", "note": "On the lowest proposed path DFT couldn't converge this step's saddle, so the barrier is only an estimate, which may be too high or too low. Its own record lists doubts.", "rev-vdW-DF2": -2.34, "r²SCAN+rVV10": -2.85, "optB88-vdW": -2.2, "RPBE": -0.75}, {"member": "Al*, 16 in the cell, or 14.3 a nm²", "note": "Its own record lists doubts.", "rev-vdW-DF2": -3.18, "r²SCAN+rVV10": -3.63, "optB88-vdW": -3.26, "RPBE": -1.6}, {"member": "Zn*, 16 in the cell, or 14.3 a nm²", "note": "Its own record lists doubts.", "rev-vdW-DF2": -0.07, "r²SCAN+rVV10": -0.51, "optB88-vdW": -0.24, "RPBE": 1.34}, {"member": "B*, 26 in the cell, or 23.2 a nm²", "note": "Its own record lists doubts.", "r²SCAN+rVV10": -2.28, "optB88-vdW": -2.16, "RPBE": -0.71}]}]}